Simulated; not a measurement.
{"formula": "Mo3Ni3C", "space_group": "Fd-3m", "property": "Bader charges", "method": {"name": "r²SCAN, with Bader's analysis of the density", "program": "our DFT code", "known_error": "In our tests on over 100 crystals, our DFT code's and VASP's mean charges of an element differed by 0.01 e in the median, and by about 0.3 e at most, in perchlorates, where our DFT code's match a calculation with all the electrons."}, "notes": ["Sites are numbered by element in the order of the structure's list, and are given only where an element's atoms differ by 0.05 e or more.", "A Bader charge is not an oxidation state: in a salt it's usually smaller, and in an alloy it also counts how the atoms share the space.", "Our own script averages the atoms' charges, and gives any maximum of the density on a bond between two like atoms of a non-metal or metalloid to those atoms.", "Electrons between the atoms, as in an electride, count as an atom's unless the density has a maximum there."], "caution": "The crystal's structure or ground state is in some doubt; see the notes after the results.", "structure": {"origin_choice": 2, "cell": {"a": 10.99}, "sites": [["Mo", "48f", 0.4197, 0.125, 0.125], ["Ni", "16c", 0, 0, 0], ["Ni", "32e", 0.2081, 0.2081, 0.2081], ["C", "16d", 0.5, 0.5, 0.5]], "relaxed_in": "r²SCAN", "starting_structure": "a calculated one from the Materials Project"}, "values": {"mean_charges_e": {"Mo": 0.89, "Ni": -0.37, "C": -1.57}, "charges_of_unlike_sites_e": {"Ni1": -0.33, "Ni2": -0.39}, "mean_basin_volumes_Å3": {"Mo": 13.2, "Ni": 11.2, "C": 9.7}}, "ground_state": {"method": "r²SCAN", "program": "our DFT code", "energy_above_hull_meV_per_atom": 45, "magnetic_order": "ferromagnetic", "kind_of_order_is_decided_in_this_method": false}, "notes_on_the_results": {"notes": ["The remaining notes are on the crystal's structure and ground state.", "The magnetic order is undecided, since the lowest states are too close to rank with confidence. DFT often gives a metal weak moments that the real one lacks, so this one's may not be real."]}, "run_times": {"this_property": ["Our DFT code, r²SCAN single point with Bader charges (28 atoms, 7×7×7 k-mesh, spin-polarised): 84 s on 16 vCPUs (AMD EPYC)."]}}